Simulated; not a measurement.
{"formula": "LaOSe", "space_group": "Cmce", "property": "refractive index and optical absorption", "method": {"name": "r²SCAN by independent particles, moved to HSE06's gap, without excitons, local fields, phonons or spin–orbit coupling", "program": "dft", "known_error": "In our tests on 54 crystals with direct gaps over 1.2 eV, it missed the refractive index measured below the gap by 3% on average, while Abbe numbers were about a quarter too high, and absorption near the edge was often only half the measured."}, "notes": ["Local fields, which are strong in a molecule or a molecular ion, would lower the index most along its bonds, and can halve the birefringence. r²SCAN misplaces the f levels of La, so the transitions from or to them are unreliable.", "The onsets share the error of HSE06's gap. In our tests on 150 semiconductors to which it gave 1 to 4 eV, HSE06 missed the measured gap by 0.3 eV on average, and was up to about 1 eV too narrow in ionic ones.", "Coordinates of k are in the reciprocal axes of the conventional cell."], "values": {"refractive_index_at_long_wavelengths": 2.53, "electronic_permittivity": 6.4, "refractive_index_at_589_nm": 2.78, "refractive_index_at_589_nm_by_polarisation": {"along a": 2.32, "along b": 2.98, "along c": 2.98}, "birefringence_at_long_wavelengths": 0.431, "birefringence_at_589_nm": 0.665, "abbe_number": null, "onset_of_direct_absorption_at_1_per_μm_eV": 2.31, "onset_above_band_gap_eV": 0.92, "onset_of_direct_absorption_at_10_per_μm_eV": 2.87, "direct_absorption_at_589_nm_per_μm": 0, "efficiency_of_an_ideal_solar_cell_0.5_μm_thick_by_direct_absorption_percent": 8.6}, "structure": {"cell": {"a": 13.621, "b": 6.086, "c": 6.082}, "sites": [["La", "8d", 0.1666, 0, 0], ["O", "8e", 0.25, 0.2432, 0.25], ["Se", "8f", 0, 0.1385, 0.6392]], "relaxed_in": "r²SCAN", "starting_structure": "a calculated one, made by putting other elements into a structure from the Materials Project or the Crystallography Open Database and relaxing it with the learned potential PET-OMat"}, "ground_state": {"method": "r²SCAN", "program": "dft", "energy_above_hull_meV_per_atom": 29, "magnetic_order": "none"}, "notes_on_the_results": {"notes": ["Every transition is moved up by 0.54 eV, which makes the least direct gap 2.27 eV, as in HSE06. The band gap in HSE06 is 1.39 eV, and without phonons nothing is absorbed between the two.", "The transition across r²SCAN's least direct gap, at a point near k = (0.99, 0.2, 0.2), is weak: its Kane energy 2|p|²/m is 0.12 eV, as a mean over polarisations (0.00 along a, 0.20 along b and 0.18 along c). The first transition at that point whose mean Kane energy is 1 eV or more lies 1.93 eV higher.", "Some polarisation reaches 1 per μm at 2.30 eV, and at 3.57 eV all of them do, a spread of 1.27 eV. By axis, it is first reached at 3.57 eV along a, 2.30 eV along b and 2.30 eV along c.", "Up to 9 eV, the mean ε₂, smoothed, has 5 peaks, of which the lowest in energy and the most prominent are 8.0 at 3.9 eV, 7.2 at 4.3 eV, 7.2 at 4.8 eV and 7.8 at 7.4 eV.", "The mean index rises by 0.2398 from 656 to 486 nm, for an Abbe number of 7.4, which doesn't count, since the crystal absorbs at or near those wavelengths.", "Sunlight (AM1.5G) offers 33.1 mA/cm² above the band gap of 1.39 eV, of which a film 500 nm thick on a mirror, with no reflection at its front, absorbs 8.8 by direct transitions. With only the radiative loss of a perfect absorber with that gap, a film's efficiency would be 8.6%. With so indirect a gap a real film also absorbs with a phonon's help, as silicon does, and could be far more efficient.", "The remaining notes are on the crystal's structure and ground state.", "At its size, the gap in r²SCAN is typically 20 to 40% too narrow, by our tests, and can be under half the real one."]}, "run_times": {"this_property": ["HSE06 single point with band energies (12 atoms, 90 k-points, bands at 8 k-points): 41 s on 16 vCPUs (AMD EPYC).", "r²SCAN single point with independent-particle optics, 2 runs (12 atoms, 128 k-points): 30 s (1 k-point for the optics, 68 empty bands) and 14 min (97 empty bands) on 4 vCPUs (AMD EPYC).", "Together these used 71 vCPU-minutes."]}}